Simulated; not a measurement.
{"formula": "Pd2AgAu3", "space_group": "Fddd", "property": "relaxed structure and formation energy", "method": {"name": "r²SCAN", "program": "dft", "known_error": "On alloys and other crystals with few anions or none in our tests, it missed measured formation enthalpies by 0.05 eV per atom and volumes by 1.5% on average. Its competing phases and elements may have used any of our builds. Put on one zero, their energies agreed within 0.13 meV per atom in nine of ten, but about one magnetic run in fifty ended in another state."}, "notes": ["A learned potential took the relaxation's first steps, and DFT finished it. No distortion of lower symmetry was looked for, except any that an order of spins or orbitals brings, so the crystal may be unstable against one.", "The values with spin–orbit coupling rest on a further run, with no atom moved. All the others leave it out.", "The hull is built from a list of measured and predicted phases of these elements, in the same method. Most of those were relaxed by a learned potential and then loosely by DFT, which in a few left the potential's cell as it was.", "In our tests the cohesive energies of 22 transition metals missed by 0.4 eV per atom on average, and a compound carries its elements' errors in proportion.", "The states at the Fermi level are averaged over about 0.1 eV.", "A label such as Au1 counts that element's sites, in the structure's order.", "The formation energy is relative to fcc Pd (ferromagnetic in r²SCAN, unlike the real metal; the moments lower that metal by about 10 meV per Pd atom), fcc Ag and fcc Au.", "Our list of phases has no other structure of this formula, so none was compared."], "values": {"formation_energy_eV_per_atom": -0.126, "energy_above_hull_meV_per_atom": 0, "cohesive_energy_eV_per_atom": 3.68, "band_gap_eV": 0.0, "states_at_fermi_level_per_eV_per_atom": 0.3, "unenhanced_sommerfeld_coefficient_mJ_per_K2_per_mol_of_atoms": 0.71, "density_g_per_cm3": 15.27, "volume_Å3_per_atom": 16.52, "magnetic_order": "none", "formation_energy_with_spin_orbit_eV_per_atom": -0.129, "band_gap_with_spin_orbit_eV": 0.0, "states_at_fermi_level_with_spin_orbit_per_eV_per_atom": 0.31, "dimensions_of_bonding": 3, "is_polar": false, "nearest_neighbours_Å": {"Pd–Au": 2.83, "Ag–Au": 2.85}, "neighbours": {"Pd": "8 Au at 2.83 to 2.87 Å, 2 Pd at 2.84 Å and 2 Ag at 2.87 Å [cuboctahedron]", "Ag": "8 Au (6 at 2.85 and 2 at 2.87 Å) and 4 Pd at 2.87 Å [cuboctahedron]", "Au1": "6 Pd (2 at 2.83 and 4 at 2.87 Å), 2 Ag at 2.85 Å and 4 Au at 2.85 Å [cuboctahedron]", "Au2": "5 Pd (2 at 2.85 and 3 at 2.86 Å), 3 Ag (2 at 2.85 and 1 at 2.87 Å) and 4 Au (2 at 2.85 and 2 at 2.88 Å) [cuboctahedron]"}, "lowest_mixture_of_other_formulas": [{"formula": "PdAgAu2", "space_group": "P4/mmm", "share_of_atoms": 0.667, "formation_energy_eV_per_atom": -0.122, "structure_is_from": "Alexandria"}, {"formula": "PdAu", "space_group": "I4_1/amd", "share_of_atoms": 0.333, "formation_energy_eV_per_atom": -0.111, "structure_is_from": "our own calculations"}], "energy_above_that_mixture_meV_per_atom": -8}, "structure": {"origin_choice": 2, "cell": {"a": 5.705, "b": 8.117, "c": 17.122}, "sites": [["Pd", "16g", 0.125, 0.125, 0.4596], ["Ag", "8a", 0.125, 0.125, 0.125], ["Au", "8b", 0.125, 0.125, 0.625], ["Au", "16g", 0.125, 0.125, 0.2925]], "relaxed_in": "r²SCAN", "before_relaxation": {"source": "a calculated one from the Alexandria database", "space_group": "Fddd", "origin_choice": 2, "cell": {"a": 5.788, "b": 8.14, "c": 17.344}, "sites": [["Pd", "16g", 0.125, 0.125, 0.4597], ["Ag", "8a", 0.125, 0.125, 0.125], ["Au", "8b", 0.125, 0.125, 0.625], ["Au", "16g", 0.125, 0.125, 0.2925]]}}, "notes_on_the_results": {"notes": ["The relaxed crystal is itself among the listed phases, one from Alexandria.", "No lower state came from starting with parallel spins."]}, "run_times": {"relaxation_and_ground_state": ["The learned potential PET-MAD, first guess at the structure, which DFT may not use (12 atoms): 13 s on 4 vCPUs (AMD EPYC).", "r²SCAN single point, 5 runs (12 atoms): from 8 s (144 k-points, light settings) to 26 s (432 k-points) on 4 vCPUs (AMD EPYC), summing to 79 s.", "r²SCAN relaxation, 2 runs (12 atoms, 5 steps): 13 s (432 k-points) and 14 s (189 k-points) on 16 vCPUs.", "r²SCAN single point with band energies (12 atoms, 256 k-points, bands at 188 k-points): 13 s on 16 vCPUs (AMD EPYC).", "r²SCAN single point with density of states (12 atoms, 96 k-points, 768-point k-mesh for the density of states): 13 s on 16 vCPUs (AMD EPYC).", "r²SCAN+SOC single point with density of states (12 atoms, 96 k-points, 768-point k-mesh for the density of states): 59 s on 16 vCPUs (AMD EPYC).", "Together these used 36 vCPU-minutes."]}}